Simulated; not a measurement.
{"formula": "La5PtGa2", "space_group": "Pbam", "property": "Bader charges", "method": {"name": "r²SCAN, with Bader's analysis of the density", "program": "our DFT code", "known_error": "In our tests on over 100 crystals, our DFT code's and VASP's mean charges of an element differed by 0.01 e in the median, and by about 0.3 e at most, in perchlorates, where our DFT code's match a calculation with all the electrons."}, "notes": ["Sites are numbered by element in the order of the structure's list, and are given only where an element's atoms differ by 0.05 e or more.", "A Bader charge is not an oxidation state: in a salt it's usually smaller, and in an alloy it also counts how the atoms share the space.", "Our own script averages the atoms' charges, and gives any maximum of the density on a bond between two like atoms of a non-metal or metalloid to those atoms.", "Electrons between the atoms, as in an electride, count as an atom's unless the density has a maximum there.", "The values leave out spin–orbit coupling."], "structure": {"cell": {"a": 7.888, "b": 12.689, "c": 4.808}, "sites": [["La", "2a", 0, 0, 0], ["La", "4g", 0.1507, 0.2906, 0], ["La", "4h", 0.1851, 0.5781, 0.5], ["Pt", "2c", 0, 0.5, 0], ["Ga", "4h", 0.071, 0.8336, 0.5]], "relaxed_in": "r²SCAN", "starting_structure": "a calculated one from the Alexandria database"}, "values": {"mean_charges_e": {"La": 1.13, "Pt": -2.17, "Ga": -1.75}, "charges_of_unlike_sites_e": {"La1": 0.96, "La2": 1.21, "La3": 1.14}, "mean_basin_volumes_Å3": {"La": 26.8, "Pt": 35.8, "Ga": 35.5}}, "ground_state": {"method": "r²SCAN", "program": "our DFT code", "energy_above_hull_meV_per_atom": 33, "magnetic_order": "none"}, "run_times": {"this_property": ["Our DFT code, r²SCAN single point with Bader charges (16 atoms, 192 k-points): 25 s on 16 vCPUs (AMD EPYC)."]}}